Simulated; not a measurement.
{"material": "amorphous Al₀.₈Ta₀.₂O₁.₄₆N₀.₁₆ on GaN", "family": "amorphous insulators on GaN and silicon carbide", "design": {"channel": "GaN", "host": "Al", "guest": "Ta", "share": 0.2, "nitrogen": 0.1}, "what": "one periodic stack of amorphous Al₀.₈Ta₀.₂O₁.₄₆N₀.₁₆ and GaN(0001), with two interfaces", "formula": "Al37Ga120Ta9H18N128O75", "method": "Quenched from the melt with the learned potential PET-MAD, and partly relaxed in r²SCAN with the channel's inner planes held. The barriers use this stack's line-up, HSE06 edges for the channel, and dielectric-dependent PBE0 edges for the vibrating glass. The channel is two mirrored halves, whose backs are capped with hydrogen and face each other across a gap.", "check_against_measurements": {"summary": "Barriers for holes were compared with 18 photoemission values from three groups, mostly of simple oxides on GaN. A change of insulator within one group's values was 0.63 eV off, against 1.03 eV for predicting no change, but among the metal oxides alone it was hardly better than predicting no change. Barriers for electrons failed the same check (1.6 eV off, no better than no change), and oxynitrides, the interface's own dipole and the other properties are unchecked.", "properties": {"barrier for holes": {"bar": "missed, with an error in a change of 0.63 eV, where 0.5 was allowed and predicting no change gives 1.03", "least_change_taken_as_resolved": "0.65 eV"}}, "failed": {"barrier for electrons": "an error in a change of 1.63 eV, against a bar of 0.50 and 1.60 for predicting no change"}}, "known_limit": "Against 12 measured cases on GaN and SiC, ten of this method's conduction edges were within about 0.8 eV, as often high as low. MgO's was about 3 eV too low, and that of an oxide of Al and Ti 1.5 eV too high. So a change in the barrier for electrons between insulators was no better than predicting none.", "caveats": ["By our own rule, a cell is partly crystallised if its cations' strongest Bragg peak is over half a perfect crystal's. Glassy ones have 0.15 to 0.4 of it, and some lie between.", "The hybrid's gaps of these glasses can miss those of real films by about 2 eV either way. Silica's is 9.9 eV against a measured 8.9 (Afanas'ev and Stesmans, 2000), and MgO's barriers on GaN are 2.3 eV for holes and 0.1 for electrons, against a measured 1.2 and 2.8 (Supardan and colleagues, 2019)."], "against_photoemission": "This very pair wasn't compared. In the check's Al₂O₃ on GaN, the insulator's conduction edge over the channel's valence edge is 0.13 eV above the median of 3 series of measurements (whose values span 0.8 eV), and the barrier for holes is within 0.1 eV of the median of 2 series of measurements (whose values span 0.8 eV). Nitrogen moves the valence edge, and this design may miss by another amount.", "quench_ps": 13.8, "partly_crystallised": false, "strongest_bragg_peak_of_the_cations": 0.248, "barriers_ev": {"electrons": 1.93, "holes": 1.191}, "r2scan_gap_at_one_k_point_ev": 2.003, "largest_force_left_ev_angstrom": 0.047, "structure_from_learned_potential": {"lattice_angstrom": [[9.567, 5.524, 0.0], [-9.567, 5.524, 0.0], [0.0, 0.0, 45.731]], "sites_fractional": [["Ga", 0.9989, 0.4968, 0.6106], ["Ga", 0.173, 0.8261, 0.6112], ["Ga", 0.9966, 0.9917, 0.6128], ["Ga", 0.1663, 0.3283, 0.6128], ["Ga", 0.3318, 0.6606, 0.6145], ["Ga", 0.3293, 0.1582, 0.6149], ["Ga", 0.5096, 0.5063, 0.615], ["Ga", 0.6687, 0.8432, 0.6141], ["Ga", 0.5, 0.0019, 0.6149], ["Ga", 0.6678, 0.3393, 0.6147], ["Ga", 0.8367, 0.6675, 0.6114], ["Ga", 0.8339, 0.1736, 0.6145], ["N", 0.1686, 0.658, 0.5976], ["N", 0.3359, 0.9982, 0.5987], ["N", 0.164, 0.161, 0.5998], ["N", 0.3365, 0.4955, 0.6], ["N", 0.4965, 0.8326, 0.6008], ["N", 0.4965, 0.332, 0.6017], ["N", 0.6711, 0.6759, 0.5993], ["N", 0.8349, 0.0049, 0.6003], ["N", 0.6636, 0.1692, 0.5999], ["N", 0.8328, 0.4997, 0.5979], ["N", 0.0069, 0.8322, 0.5988], ["N", 0.002, 0.3306, 0.5987], ["Ga", 0.1674, 0.6654, 0.5558], ["Ga", 0.3345, 0.0004, 0.5566], ["Ga", 0.1668, 0.166, 0.557], ["Ga", 0.334, 0.4995, 0.5572], ["Ga", 0.499, 0.8332, 0.5574], ["Ga", 0.4995, 0.3332, 0.5578], ["Ga", 0.6667, 0.668, 0.5567], ["Ga", 0.8333, 0.0008, 0.5571], ["Ga", 0.6657, 0.167, 0.5572], ["Ga", 0.8328, 0.4995, 0.556], ["Ga", 0.0011, 0.8333, 0.5563], ["Ga", 0.0002, 0.3324, 0.5564], ["N", 0.0, 0.5, 0.5427], ["N", 0.1667, 0.8333, 0.5427], ["N", 0.0, 0.0, 0.5427], ["N", 0.1667, 0.3333, 0.5427], ["N", 0.3333, 0.6667, 0.5427], ["N", 0.3333, 0.1667, 0.5427], ["N", 0.5, 0.5, 0.5427], ["N", 0.6667, 0.8333, 0.5427], ["N", 0.5, 0.0, 0.5427], ["N", 0.6667, 0.3333, 0.5427], ["N", 0.8333, 0.6667, 0.5427], ["N", 0.8333, 0.1667, 0.5427], ["Ga", 0.0, 0.5, 0.4999], ["Ga", 0.1667, 0.8333, 0.4999], ["Ga", 0.0, 0.0, 0.4999], ["Ga", 0.1667, 0.3333, 0.4999], ["Ga", 0.3333, 0.6667, 0.4999], ["Ga", 0.3333, 0.1667, 0.4999], ["Ga", 0.5, 0.5, 0.4999], ["Ga", 0.6667, 0.8333, 0.4999], ["Ga", 0.5, 0.0, 0.4999], ["Ga", 0.6667, 0.3333, 0.4999], ["Ga", 0.8333, 0.6667, 0.4999], ["Ga", 0.8333, 0.1667, 0.4999], ["N", 0.1667, 0.6667, 0.4859], ["N", 0.3333, 1.0, 0.4859], ["N", 0.1667, 0.1667, 0.4859], ["N", 0.3333, 0.5, 0.4859], ["N", 0.5, 0.8333, 0.4859], ["N", 0.5, 0.3333, 0.4859], ["N", 0.6667, 0.6667, 0.4859], ["N", 0.8333, 1.0, 0.4859], ["N", 0.6667, 0.1667, 0.4859], ["N", 0.8333, 0.5, 0.4859], ["N", 0.0, 0.8333, 0.4859], ["N", 1.0, 0.3333, 0.4859], ["Ga", 0.1667, 0.6667, 0.4432], ["Ga", 0.3333, 1.0, 0.4432], ["Ga", 0.1667, 0.1667, 0.4432], ["Ga", 0.3333, 0.5, 0.4432], ["Ga", 0.5, 0.8333, 0.4432], ["Ga", 0.5, 0.3333, 0.4432], ["Ga", 0.6667, 0.6667, 0.4432], ["Ga", 0.8333, 1.0, 0.4432], ["Ga", 0.6667, 0.1667, 0.4432], ["Ga", 0.8333, 0.5, 0.4432], ["Ga", 0.0, 0.8333, 0.4432], ["Ga", 1.0, 0.3333, 0.4432], ["N", 0.0, 0.5, 0.4292], ["N", 0.1667, 0.8333, 0.4292], ["N", 0.0, 0.0, 0.4292], ["N", 0.1667, 0.3333, 0.4292], ["N", 0.3333, 0.6667, 0.4292], ["N", 0.3333, 0.1667, 0.4292], ["N", 0.5, 0.5, 0.4292], ["N", 0.6667, 0.8333, 0.4292], ["N", 0.5, 0.0, 0.4292], ["N", 0.6667, 0.3333, 0.4292], ["N", 0.8333, 0.6667, 0.4292], ["N", 0.8333, 0.1667, 0.4292], ["Ga", 0.0, 0.5, 0.3864], ["Ga", 0.1667, 0.8333, 0.3864], ["Ga", 0.0, 0.0, 0.3864], ["Ga", 0.1667, 0.3333, 0.3864], ["Ga", 0.3333, 0.6667, 0.3864], ["Ga", 0.3333, 0.1667, 0.3864], ["Ga", 0.5, 0.5, 0.3864], ["Ga", 0.6667, 0.8333, 0.3864], ["Ga", 0.5, 0.0, 0.3864], ["Ga", 0.6667, 0.3333, 0.3864], ["Ga", 0.8333, 0.6667, 0.3864], ["Ga", 0.8333, 0.1667, 0.3864], ["N", 0.1667, 0.6667, 0.3724], ["N", 0.3333, 1.0, 0.3724], ["N", 0.1667, 0.1667, 0.3724], ["N", 0.3333, 0.5, 0.3724], ["N", 0.5, 0.8333, 0.3724], ["N", 0.5, 0.3333, 0.3724], ["N", 0.6667, 0.6667, 0.3724], ["N", 0.8333, 1.0, 0.3724], ["N", 0.6667, 0.1667, 0.3724], ["N", 0.8333, 0.5, 0.3724], ["N", 0.0, 0.8333, 0.3724], ["N", 1.0, 0.3333, 0.3724], ["H", 0.3333, 1.0, 0.3501], ["H", 0.1667, 0.1667, 0.3501], ["H", 0.3333, 0.5, 0.3501], ["H", 0.5, 0.8333, 0.3501], ["H", 0.6667, 0.6667, 0.3501], ["H", 0.6667, 0.1667, 0.3501], ["H", 0.8333, 0.5, 0.3501], ["H", 0.0, 0.8333, 0.3501], ["H", 1.0, 0.3333, 0.3501], ["Ga", 0.0087, 0.5063, 0.0016], ["Ga", 0.1642, 0.8389, 0.003], ["Ga", 0.0027, 0.007, 0.0003], ["Ga", 0.1804, 0.3382, 0.0013], ["Ga", 0.3391, 0.6831, 0.9994], ["Ga", 0.3356, 0.1702, 0.0011], ["Ga", 0.5037, 0.5064, 0.9999], ["Ga", 0.6697, 0.8428, 0.9958], ["Ga", 0.5053, 0.0128, 0.9988], ["Ga", 0.6751, 0.3417, 0.0016], ["Ga", 0.8346, 0.6727, 0.9986], ["Ga", 0.84, 0.1713, 0.0003], ["N", 0.1709, 0.6745, 0.0149], ["N", 0.337, 0.0041, 0.0141], ["N", 0.1708, 0.1705, 0.0156], ["N", 0.3394, 0.5131, 0.0132], ["N", 0.5062, 0.8457, 0.0133], ["N", 0.5043, 0.3376, 0.0145], ["N", 0.6672, 0.6754, 0.013], ["N", 0.8349, 0.0042, 0.0141], ["N", 0.6738, 0.1734, 0.0136], ["N", 0.8419, 0.5072, 0.0143], ["N", 0.9968, 0.8377, 0.0151], ["N", 0.0083, 0.3376, 0.0139], ["Ga", 0.1678, 0.6675, 0.0573], ["Ga", 0.3346, 0.0007, 0.0569], ["Ga", 0.1666, 0.1665, 0.0574], ["Ga", 0.3347, 0.5024, 0.0564], ["Ga", 0.502, 0.8352, 0.0559], ["Ga", 0.5004, 0.334, 0.0569], ["Ga", 0.667, 0.6688, 0.0557], ["Ga", 0.8328, 0.9994, 0.0563], ["Ga", 0.6675, 0.167, 0.0566], ["Ga", 0.8347, 0.5017, 0.0568], ["Ga", 0.9985, 0.8334, 0.0571], ["Ga", 0.0009, 0.3334, 0.0567], ["N", 0.0, 0.5, 0.0708], ["N", 0.1667, 0.8333, 0.0708], ["N", 0.0, 0.0, 0.0708], ["N", 0.1667, 0.3333, 0.0708], ["N", 0.3333, 0.6667, 0.0708], ["N", 0.3333, 0.1667, 0.0708], ["N", 0.5, 0.5, 0.0708], ["N", 0.6667, 0.8333, 0.0708], ["N", 0.5, 0.0, 0.0708], ["N", 0.6667, 0.3333, 0.0708], ["N", 0.8333, 0.6667, 0.0708], ["N", 0.8333, 0.1667, 0.0708], ["Ga", 0.0, 0.5, 0.1136], ["Ga", 0.1667, 0.8333, 0.1136], ["Ga", 0.0, 0.0, 0.1136], ["Ga", 0.1667, 0.3333, 0.1136], ["Ga", 0.3333, 0.6667, 0.1136], ["Ga", 0.3333, 0.1667, 0.1136], ["Ga", 0.5, 0.5, 0.1136], ["Ga", 0.6667, 0.8333, 0.1136], ["Ga", 0.5, 0.0, 0.1136], ["Ga", 0.6667, 0.3333, 0.1136], ["Ga", 0.8333, 0.6667, 0.1136], ["Ga", 0.8333, 0.1667, 0.1136], ["N", 0.1667, 0.6667, 0.1276], ["N", 0.3333, 1.0, 0.1276], ["N", 0.1667, 0.1667, 0.1276], ["N", 0.3333, 0.5, 0.1276], ["N", 0.5, 0.8333, 0.1276], ["N", 0.5, 0.3333, 0.1276], ["N", 0.6667, 0.6667, 0.1276], ["N", 0.8333, 1.0, 0.1276], ["N", 0.6667, 0.1667, 0.1276], ["N", 0.8333, 0.5, 0.1276], ["N", 0.0, 0.8333, 0.1276], ["N", 1.0, 0.3333, 0.1276], ["Ga", 0.1667, 0.6667, 0.1704], ["Ga", 0.3333, 1.0, 0.1704], ["Ga", 0.1667, 0.1667, 0.1704], ["Ga", 0.3333, 0.5, 0.1704], ["Ga", 0.5, 0.8333, 0.1704], ["Ga", 0.5, 0.3333, 0.1704], ["Ga", 0.6667, 0.6667, 0.1704], ["Ga", 0.8333, 1.0, 0.1704], ["Ga", 0.6667, 0.1667, 0.1704], ["Ga", 0.8333, 0.5, 0.1704], ["Ga", 0.0, 0.8333, 0.1704], ["Ga", 1.0, 0.3333, 0.1704], ["N", 0.0, 0.5, 0.1844], ["N", 0.1667, 0.8333, 0.1844], ["N", 0.0, 0.0, 0.1844], ["N", 0.1667, 0.3333, 0.1844], ["N", 0.3333, 0.6667, 0.1844], ["N", 0.3333, 0.1667, 0.1844], ["N", 0.5, 0.5, 0.1844], ["N", 0.6667, 0.8333, 0.1844], ["N", 0.5, 0.0, 0.1844], ["N", 0.6667, 0.3333, 0.1844], ["N", 0.8333, 0.6667, 0.1844], ["N", 0.8333, 0.1667, 0.1844], ["Ga", 0.0, 0.5, 0.2272], ["Ga", 0.1667, 0.8333, 0.2272], ["Ga", 0.0, 0.0, 0.2272], ["Ga", 0.1667, 0.3333, 0.2272], ["Ga", 0.3333, 0.6667, 0.2272], ["Ga", 0.3333, 0.1667, 0.2272], ["Ga", 0.5, 0.5, 0.2272], ["Ga", 0.6667, 0.8333, 0.2272], ["Ga", 0.5, 0.0, 0.2272], ["Ga", 0.6667, 0.3333, 0.2272], ["Ga", 0.8333, 0.6667, 0.2272], ["Ga", 0.8333, 0.1667, 0.2272], ["N", 0.1667, 0.6667, 0.2412], ["N", 0.3333, 1.0, 0.2412], ["N", 0.1667, 0.1667, 0.2412], ["N", 0.3333, 0.5, 0.2412], ["N", 0.5, 0.8333, 0.2412], ["N", 0.5, 0.3333, 0.2412], ["N", 0.6667, 0.6667, 0.2412], ["N", 0.8333, 1.0, 0.2412], ["N", 0.6667, 0.1667, 0.2412], ["N", 0.8333, 0.5, 0.2412], ["N", 0.0, 0.8333, 0.2412], ["N", 1.0, 0.3333, 0.2412], ["H", 0.3333, 1.0, 0.2635], ["H", 0.1667, 0.1667, 0.2635], ["H", 0.3333, 0.5, 0.2635], ["H", 0.5, 0.8333, 0.2635], ["H", 0.6667, 0.6667, 0.2635], ["H", 0.6667, 0.1667, 0.2635], ["H", 0.8333, 0.5, 0.2635], ["H", 0.0, 0.8333, 0.2635], ["H", 1.0, 0.3333, 0.2635], ["O", 0.3494, 0.4388, 0.9091], ["O", 0.8172, 0.701, 0.7029], ["O", 0.7036, 0.5779, 0.9092], ["O", 0.9138, 0.6854, 0.8656], ["O", 0.3574, 0.6128, 0.6538], ["Al", 0.8839, 0.8689, 0.7785], ["Ta", 0.6707, 0.9089, 0.8806], ["O", 0.0593, 0.2167, 0.7469], ["O", 0.2197, 0.4608, 0.8585], ["Al", 0.5328, 0.6918, 0.6673], ["O", 0.4892, 0.0069, 0.6573], ["N", 0.9949, 0.888, 0.9073], ["O", 0.5782, 0.4261, 0.7066], ["Al", 0.8319, 0.4047, 0.8361], ["O", 0.953, 0.7875, 0.757], ["O", 0.1629, 0.3048, 0.6545], ["Al", 0.9419, 0.8193, 0.6766], ["N", 0.9979, 0.0104, 0.9591], ["O", 0.3415, 0.8252, 0.7577], ["O", 0.5376, 0.3902, 0.7998], ["O", 0.7977, 0.637, 0.9604], ["O", 0.9865, 0.0416, 0.7971], ["Ta", 0.5316, 0.5235, 0.8889], ["Al", 0.6557, 0.4869, 0.9458], ["Ta", 0.1557, 0.4972, 0.8242], ["Al", 0.4235, 0.246, 0.7782], ["O", 0.685, 0.349, 0.9609], ["Al", 0.5091, 0.8872, 0.9434], ["O", 0.234, 0.1574, 0.9116], ["O", 0.5447, 0.6728, 0.7042], ["O", 0.8053, 0.1641, 0.7648], ["O", 0.8854, 0.1923, 0.9591], ["O", 0.0935, 0.8125, 0.6878], ["Al", 0.2088, 0.4623, 0.8962], ["O", 0.8348, 0.9475, 0.75], ["O", 0.5002, 0.8987, 0.9037], ["O", 0.6969, 0.2387, 0.6992], ["O", 0.3298, 0.8261, 0.7035], ["O", 0.4931, 0.4661, 0.9603], ["Al", 0.141, 0.1327, 0.6682], ["O", 0.8957, 0.3267, 0.8619], ["O", 0.8972, 0.5245, 0.6948], ["O", 0.5198, 0.0497, 0.9563], ["O", 0.7676, 0.7306, 0.801], ["O", 0.4148, 0.0826, 0.8766], ["Al", 0.6016, 0.1612, 0.871], ["O", 0.2347, 0.6202, 0.9096], ["Al", 0.126, 0.0325, 0.8172], ["Al", 0.0472, 0.3444, 0.9499], ["Al", 0.4279, 0.9522, 0.7309], ["O", 0.5725, 0.5635, 0.6543], ["O", 0.5146, 0.3231, 0.9215], ["Al", 0.9567, 0.0631, 0.7236], ["O", 0.2939, 0.4038, 0.7052], ["O", 0.2496, 0.8771, 0.9176], ["Al", 0.8266, 0.3683, 0.6714], ["N", 0.8446, 0.0502, 0.9003], ["Al", 0.9705, 0.188, 0.7805], ["O", 0.2181, 0.7868, 0.6485], ["Al", 0.0764, 0.6376, 0.6755], ["Al", 0.7416, 0.2935, 0.771], ["Al", 0.3067, 0.1699, 0.8761], ["Al", 0.582, 0.4083, 0.8367], ["Ta", 0.6888, 0.0611, 0.6805], ["O", 0.6976, 0.3972, 0.6538], ["O", 0.588, 0.8623, 0.7798], ["Al", 0.6947, 0.9829, 0.7546], ["O", 0.3112, 0.6321, 0.8056], ["Al", 0.9689, 0.9856, 0.8784], ["O", 0.5987, 0.9891, 0.7238], ["Al", 0.3463, 0.8984, 0.8856], ["Al", 0.5629, 0.2605, 0.7172], ["Al", 0.2488, 0.6741, 0.728], ["Ta", 0.9155, 0.6289, 0.7348], ["Al", 0.5871, 0.2132, 0.9357], ["O", 0.067, 0.5085, 0.9622], ["N", 0.2809, 0.097, 0.6545], ["O", 0.6935, 0.2056, 0.906], ["O", 0.0394, 0.849, 0.8224], ["Ta", 0.1305, 0.983, 0.9376], ["O", 0.6541, 0.3176, 0.8539], ["O", 0.3582, 0.6065, 0.7466], ["O", 0.0742, 0.3371, 0.8021], ["N", 0.6686, 0.8896, 0.9556], ["Ta", 0.303, 0.9577, 0.6755], ["O", 0.9856, 0.6219, 0.9188], ["Al", 0.2134, 0.25, 0.7279], ["O", 0.1338, 0.0841, 0.8566], ["O", 0.8538, 0.6805, 0.6511], ["Ta", 0.4759, 0.5246, 0.73], ["O", 0.9972, 0.491, 0.6506], ["O", 0.197, 0.3371, 0.96], ["O", 0.0284, 0.5637, 0.8301], ["O", 0.041, 0.3394, 0.9114], ["O", 0.621, 0.5776, 0.8516], ["O", 0.1691, 0.5626, 0.695], ["O", 0.2862, 0.1261, 0.7996], ["O", 0.8345, 0.0561, 0.6989], ["Al", 0.7092, 0.5459, 0.6763], ["O", 0.2368, 0.7985, 0.8583], ["Al", 0.2322, 0.4658, 0.6763], ["O", 0.9882, 0.9757, 0.6541], ["Al", 0.3454, 0.3105, 0.9395], ["N", 0.8047, 0.1996, 0.6538], ["O", 0.7835, 0.2986, 0.8064], ["O", 0.3484, 0.7534, 0.9607], ["O", 0.6323, 0.0228, 0.8575], ["O", 0.6029, 0.5827, 0.7591], ["Al", 0.7044, 0.5476, 0.7859], ["Al", 0.8712, 0.24, 0.8941], ["Al", 0.8049, 0.7062, 0.8378], ["O", 0.0821, 0.6316, 0.7409], ["O", 0.4301, 0.3427, 0.8632], ["O", 0.8066, 0.867, 0.8584], ["O", 0.3673, 0.3147, 0.7489], ["O", 0.4108, 0.0846, 0.7104], ["N", 0.7896, 0.4785, 0.759], ["N", 0.1162, 0.0927, 0.7063], ["Al", 0.8454, 0.0193, 0.9436], ["O", 0.128, 0.8298, 0.9631], ["O", 0.5553, 0.2159, 0.7569], ["Ta", 0.1588, 0.6912, 0.9359], ["O", 0.775, 0.531, 0.8223], ["Al", 0.0719, 0.7369, 0.8443], ["Al", 0.8935, 0.6963, 0.9038], ["Al", 0.4165, 0.7383, 0.7762], ["O", 0.3089, 0.1547, 0.9613], ["O", 0.5568, 0.7053, 0.8885], ["O", 0.6433, 0.867, 0.6556]]}, "structure_after_r2scan": {"lattice_angstrom": [[9.567, 5.524, 0.0], [-9.567, 5.524, 0.0], [0.0, 0.0, 45.731]], "sites_fractional": [["Ga", 0.9954, 0.493, 0.6108], ["Ga", 0.1693, 0.8216, 0.6112], ["Ga", 0.9931, 0.9877, 0.6129], ["Ga", 0.1632, 0.3242, 0.613], ["Ga", 0.3283, 0.6564, 0.6145], ["Ga", 0.3255, 0.1539, 0.6152], ["Ga", 0.5059, 0.5018, 0.6148], ["Ga", 0.6647, 0.8383, 0.6141], ["Ga", 0.496, 0.9976, 0.6149], ["Ga", 0.6646, 0.3351, 0.6146], ["Ga", 0.8333, 0.6636, 0.6114], ["Ga", 0.8301, 0.1689, 0.6148], ["N", 0.1656, 0.654, 0.5976], ["N", 0.3324, 0.9941, 0.5988], ["N", 0.1608, 0.1572, 0.5998], ["N", 0.3335, 0.4919, 0.6], ["N", 0.4933, 0.8286, 0.6007], ["N", 0.4935, 0.3282, 0.6016], ["N", 0.6678, 0.6719, 0.5993], ["N", 0.8312, 0.0006, 0.6005], ["N", 0.6603, 0.1652, 0.5999], ["N", 0.8298, 0.4961, 0.5978], ["N", 0.0037, 0.8285, 0.5988], ["N", 0.9987, 0.3268, 0.599], ["Ga", 0.1671, 0.6649, 0.5558], ["Ga", 0.3342, 0.0, 0.5567], ["Ga", 0.1664, 0.1656, 0.5571], ["Ga", 0.3336, 0.4989, 0.5572], ["Ga", 0.4986, 0.8329, 0.5574], ["Ga", 0.499, 0.3326, 0.5579], ["Ga", 0.6665, 0.6677, 0.5568], ["Ga", 0.8328, 0.0005, 0.5572], ["Ga", 0.6654, 0.1667, 0.5573], ["Ga", 0.8325, 0.4992, 0.556], ["Ga", 0.0008, 0.833, 0.5563], ["Ga", 0.9998, 0.332, 0.5566], ["N", 0.0, 0.5, 0.5427], ["N", 0.1667, 0.8333, 0.5427], ["N", 0.0, 0.0, 0.5427], ["N", 0.1667, 0.3333, 0.5427], ["N", 0.3333, 0.6667, 0.5427], ["N", 0.3333, 0.1667, 0.5427], ["N", 0.5, 0.5, 0.5427], ["N", 0.6667, 0.8333, 0.5427], ["N", 0.5, 0.0, 0.5427], ["N", 0.6667, 0.3333, 0.5427], ["N", 0.8333, 0.6667, 0.5427], ["N", 0.8333, 0.1667, 0.5427], ["Ga", 0.0, 0.5, 0.4999], ["Ga", 0.1667, 0.8333, 0.4999], ["Ga", 0.0, 0.0, 0.4999], ["Ga", 0.1667, 0.3333, 0.4999], ["Ga", 0.3333, 0.6667, 0.4999], ["Ga", 0.3333, 0.1667, 0.4999], ["Ga", 0.5, 0.5, 0.4999], ["Ga", 0.6667, 0.8333, 0.4999], ["Ga", 0.5, 0.0, 0.4999], ["Ga", 0.6667, 0.3333, 0.4999], ["Ga", 0.8333, 0.6667, 0.4999], ["Ga", 0.8333, 0.1667, 0.4999], ["N", 0.1667, 0.6667, 0.4859], ["N", 0.3333, 1.0, 0.4859], ["N", 0.1667, 0.1667, 0.4859], ["N", 0.3333, 0.5, 0.4859], ["N", 0.5, 0.8333, 0.4859], ["N", 0.5, 0.3333, 0.4859], ["N", 0.6667, 0.6667, 0.4859], ["N", 0.8333, 1.0, 0.4859], ["N", 0.6667, 0.1667, 0.4859], ["N", 0.8333, 0.5, 0.4859], ["N", 0.0, 0.8333, 0.4859], ["N", 1.0, 0.3333, 0.4859], ["Ga", 0.1667, 0.6667, 0.4432], ["Ga", 0.3333, 1.0, 0.4432], ["Ga", 0.1667, 0.1667, 0.4432], ["Ga", 0.3333, 0.5, 0.4432], ["Ga", 0.5, 0.8333, 0.4432], ["Ga", 0.5, 0.3333, 0.4432], ["Ga", 0.6667, 0.6667, 0.4432], ["Ga", 0.8333, 1.0, 0.4432], ["Ga", 0.6667, 0.1667, 0.4432], ["Ga", 0.8333, 0.5, 0.4432], ["Ga", 0.0, 0.8333, 0.4432], ["Ga", 1.0, 0.3333, 0.4432], ["N", 0.0, 0.5, 0.4292], ["N", 0.1667, 0.8333, 0.4292], ["N", 0.0, 0.0, 0.4292], ["N", 0.1667, 0.3333, 0.4292], ["N", 0.3333, 0.6667, 0.4292], ["N", 0.3333, 0.1667, 0.4292], ["N", 0.5, 0.5, 0.4292], ["N", 0.6667, 0.8333, 0.4292], ["N", 0.5, 0.0, 0.4292], ["N", 0.6667, 0.3333, 0.4292], ["N", 0.8333, 0.6667, 0.4292], ["N", 0.8333, 0.1667, 0.4292], ["Ga", 0.0, 0.5, 0.3864], ["Ga", 0.1667, 0.8333, 0.3864], ["Ga", 0.0, 0.0, 0.3864], ["Ga", 0.1667, 0.3333, 0.3864], ["Ga", 0.3333, 0.6667, 0.3864], ["Ga", 0.3333, 0.1667, 0.3864], ["Ga", 0.5, 0.5, 0.3864], ["Ga", 0.6667, 0.8333, 0.3864], ["Ga", 0.5, 0.0, 0.3864], ["Ga", 0.6667, 0.3333, 0.3864], ["Ga", 0.8333, 0.6667, 0.3864], ["Ga", 0.8333, 0.1667, 0.3864], ["N", 0.1667, 0.6667, 0.3724], ["N", 0.3333, 1.0, 0.3724], ["N", 0.1667, 0.1667, 0.3724], ["N", 0.3333, 0.5, 0.3724], ["N", 0.5, 0.8333, 0.3724], ["N", 0.5, 0.3333, 0.3724], ["N", 0.6667, 0.6667, 0.3724], ["N", 0.8333, 1.0, 0.3724], ["N", 0.6667, 0.1667, 0.3724], ["N", 0.8333, 0.5, 0.3724], ["N", 0.0, 0.8333, 0.3724], ["N", 1.0, 0.3333, 0.3724], ["H", 0.3333, 1.0, 0.3501], ["H", 0.1667, 0.1667, 0.3501], ["H", 0.3333, 0.5, 0.3501], ["H", 0.5, 0.8333, 0.3501], ["H", 0.6667, 0.6667, 0.3501], ["H", 0.6667, 0.1667, 0.3501], ["H", 0.8333, 0.5, 0.3501], ["H", 0.0, 0.8333, 0.3501], ["H", 1.0, 0.3333, 0.3501], ["Ga", 0.0074, 0.5047, 0.0018], ["Ga", 0.163, 0.8375, 0.0029], ["Ga", 0.0015, 0.0055, 0.0002], ["Ga", 0.1788, 0.3371, 0.0011], ["Ga", 0.3382, 0.6819, 0.9995], ["Ga", 0.334, 0.1688, 0.0009], ["Ga", 0.5024, 0.5048, 0.9997], ["Ga", 0.6678, 0.8417, 0.9958], ["Ga", 0.504, 0.0116, 0.9987], ["Ga", 0.6738, 0.3402, 0.0014], ["Ga", 0.8328, 0.671, 0.9988], ["Ga", 0.8388, 0.1698, 0.0004], ["N", 0.1698, 0.6733, 0.0148], ["N", 0.3358, 0.0031, 0.0139], ["N", 0.1697, 0.1697, 0.0155], ["N", 0.3382, 0.5118, 0.0131], ["N", 0.5048, 0.845, 0.0134], ["N", 0.5032, 0.3362, 0.0143], ["N", 0.6657, 0.6741, 0.0131], ["N", 0.834, 0.0032, 0.0141], ["N", 0.6726, 0.1721, 0.0134], ["N", 0.8407, 0.5056, 0.0142], ["N", 0.996, 0.8365, 0.015], ["N", 0.0072, 0.3363, 0.0139], ["Ga", 0.1676, 0.6675, 0.0572], ["Ga", 0.3345, 0.0007, 0.0568], ["Ga", 0.1665, 0.1664, 0.0573], ["Ga", 0.3346, 0.5023, 0.0564], ["Ga", 0.5018, 0.8353, 0.056], ["Ga", 0.5002, 0.3338, 0.0568], ["Ga", 0.6666, 0.6686, 0.0557], ["Ga", 0.8327, 0.9993, 0.0563], ["Ga", 0.6673, 0.1668, 0.0566], ["Ga", 0.8345, 0.5015, 0.0568], ["Ga", 0.9982, 0.8334, 0.057], ["Ga", 0.0008, 0.3331, 0.0568], ["N", 0.0, 0.5, 0.0708], ["N", 0.1667, 0.8333, 0.0708], ["N", 0.0, 0.0, 0.0708], ["N", 0.1667, 0.3333, 0.0708], ["N", 0.3333, 0.6667, 0.0708], ["N", 0.3333, 0.1667, 0.0708], ["N", 0.5, 0.5, 0.0708], ["N", 0.6667, 0.8333, 0.0708], ["N", 0.5, 0.0, 0.0708], ["N", 0.6667, 0.3333, 0.0708], ["N", 0.8333, 0.6667, 0.0708], ["N", 0.8333, 0.1667, 0.0708], ["Ga", 0.0, 0.5, 0.1136], ["Ga", 0.1667, 0.8333, 0.1136], ["Ga", 0.0, 0.0, 0.1136], ["Ga", 0.1667, 0.3333, 0.1136], ["Ga", 0.3333, 0.6667, 0.1136], ["Ga", 0.3333, 0.1667, 0.1136], ["Ga", 0.5, 0.5, 0.1136], ["Ga", 0.6667, 0.8333, 0.1136], ["Ga", 0.5, 0.0, 0.1136], ["Ga", 0.6667, 0.3333, 0.1136], ["Ga", 0.8333, 0.6667, 0.1136], ["Ga", 0.8333, 0.1667, 0.1136], ["N", 0.1667, 0.6667, 0.1276], ["N", 0.3333, 1.0, 0.1276], ["N", 0.1667, 0.1667, 0.1276], ["N", 0.3333, 0.5, 0.1276], ["N", 0.5, 0.8333, 0.1276], ["N", 0.5, 0.3333, 0.1276], ["N", 0.6667, 0.6667, 0.1276], ["N", 0.8333, 1.0, 0.1276], ["N", 0.6667, 0.1667, 0.1276], ["N", 0.8333, 0.5, 0.1276], ["N", 0.0, 0.8333, 0.1276], ["N", 1.0, 0.3333, 0.1276], ["Ga", 0.1667, 0.6667, 0.1704], ["Ga", 0.3333, 1.0, 0.1704], ["Ga", 0.1667, 0.1667, 0.1704], ["Ga", 0.3333, 0.5, 0.1704], ["Ga", 0.5, 0.8333, 0.1704], ["Ga", 0.5, 0.3333, 0.1704], ["Ga", 0.6667, 0.6667, 0.1704], ["Ga", 0.8333, 1.0, 0.1704], ["Ga", 0.6667, 0.1667, 0.1704], ["Ga", 0.8333, 0.5, 0.1704], ["Ga", 0.0, 0.8333, 0.1704], ["Ga", 1.0, 0.3333, 0.1704], ["N", 0.0, 0.5, 0.1844], ["N", 0.1667, 0.8333, 0.1844], ["N", 0.0, 0.0, 0.1844], ["N", 0.1667, 0.3333, 0.1844], ["N", 0.3333, 0.6667, 0.1844], ["N", 0.3333, 0.1667, 0.1844], ["N", 0.5, 0.5, 0.1844], ["N", 0.6667, 0.8333, 0.1844], ["N", 0.5, 0.0, 0.1844], ["N", 0.6667, 0.3333, 0.1844], ["N", 0.8333, 0.6667, 0.1844], ["N", 0.8333, 0.1667, 0.1844], ["Ga", 0.0, 0.5, 0.2272], ["Ga", 0.1667, 0.8333, 0.2272], ["Ga", 0.0, 0.0, 0.2272], ["Ga", 0.1667, 0.3333, 0.2272], ["Ga", 0.3333, 0.6667, 0.2272], ["Ga", 0.3333, 0.1667, 0.2272], ["Ga", 0.5, 0.5, 0.2272], ["Ga", 0.6667, 0.8333, 0.2272], ["Ga", 0.5, 0.0, 0.2272], ["Ga", 0.6667, 0.3333, 0.2272], ["Ga", 0.8333, 0.6667, 0.2272], ["Ga", 0.8333, 0.1667, 0.2272], ["N", 0.1667, 0.6667, 0.2412], ["N", 0.3333, 1.0, 0.2412], ["N", 0.1667, 0.1667, 0.2412], ["N", 0.3333, 0.5, 0.2412], ["N", 0.5, 0.8333, 0.2412], ["N", 0.5, 0.3333, 0.2412], ["N", 0.6667, 0.6667, 0.2412], ["N", 0.8333, 1.0, 0.2412], ["N", 0.6667, 0.1667, 0.2412], ["N", 0.8333, 0.5, 0.2412], ["N", 0.0, 0.8333, 0.2412], ["N", 1.0, 0.3333, 0.2412], ["H", 0.3333, 1.0, 0.2635], ["H", 0.1667, 0.1667, 0.2635], ["H", 0.3333, 0.5, 0.2635], ["H", 0.5, 0.8333, 0.2635], ["H", 0.6667, 0.6667, 0.2635], ["H", 0.6667, 0.1667, 0.2635], ["H", 0.8333, 0.5, 0.2635], ["H", 0.0, 0.8333, 0.2635], ["H", 1.0, 0.3333, 0.2635], ["O", 0.3448, 0.4323, 0.9091], ["O", 0.8076, 0.6918, 0.7026], ["O", 0.7021, 0.5722, 0.9094], ["O", 0.9075, 0.6743, 0.8657], ["O", 0.3503, 0.6055, 0.654], ["Al", 0.8705, 0.858, 0.7782], ["Ta", 0.6667, 0.9022, 0.8804], ["O", 0.0481, 0.207, 0.7472], ["O", 0.2159, 0.4547, 0.8586], ["Al", 0.5257, 0.6838, 0.6675], ["O", 0.4798, 0.9978, 0.657], ["N", 0.9928, 0.8826, 0.9068], ["O", 0.5683, 0.4164, 0.7064], ["Al", 0.8267, 0.3985, 0.8358], ["O", 0.9415, 0.7776, 0.7569], ["O", 0.1565, 0.2978, 0.6546], ["Al", 0.9333, 0.8108, 0.6765], ["N", 0.994, 0.0062, 0.9588], ["O", 0.3307, 0.8161, 0.7577], ["O", 0.5284, 0.3804, 0.8001], ["O", 0.7932, 0.6326, 0.9608], ["O", 0.9746, 0.03, 0.7968], ["Ta", 0.5288, 0.5157, 0.8892], ["Al", 0.6525, 0.4832, 0.9458], ["Ta", 0.1451, 0.4851, 0.8246], ["Al", 0.4132, 0.2363, 0.7786], ["O", 0.6813, 0.3452, 0.9606], ["Al", 0.506, 0.8845, 0.9432], ["O", 0.2296, 0.1519, 0.9111], ["O", 0.5357, 0.6633, 0.7042], ["O", 0.7941, 0.1538, 0.7646], ["O", 0.8834, 0.1893, 0.9592], ["O", 0.0843, 0.8037, 0.6879], ["Al", 0.2059, 0.4573, 0.8962], ["O", 0.8224, 0.9365, 0.7496], ["O", 0.4962, 0.8938, 0.9034], ["O", 0.6879, 0.2298, 0.6993], ["O", 0.3202, 0.8184, 0.7037], ["O", 0.4895, 0.4619, 0.9602], ["Al", 0.134, 0.1247, 0.6687], ["O", 0.8955, 0.3241, 0.8614], ["O", 0.8883, 0.5161, 0.6949], ["O", 0.5167, 0.0474, 0.9559], ["O", 0.7558, 0.7208, 0.801], ["O", 0.4099, 0.0765, 0.8763], ["Al", 0.5968, 0.1546, 0.8708], ["O", 0.2327, 0.6154, 0.9095], ["Al", 0.1144, 0.022, 0.817], ["Al", 0.0439, 0.3411, 0.9497], ["Al", 0.4173, 0.9438, 0.7311], ["O", 0.5661, 0.5568, 0.6541], ["O", 0.5121, 0.3207, 0.9211], ["Al", 0.9469, 0.0534, 0.7238], ["O", 0.2837, 0.3939, 0.7055], ["O", 0.2472, 0.8717, 0.9176], ["Al", 0.8179, 0.3594, 0.6717], ["N", 0.8409, 0.0453, 0.9002], ["Al", 0.9591, 0.1782, 0.7807], ["O", 0.2101, 0.7796, 0.6485], ["Al", 0.0677, 0.6293, 0.6758], ["Al", 0.7324, 0.2843, 0.771], ["Al", 0.3007, 0.1631, 0.8757], ["Al", 0.5769, 0.4018, 0.837], ["Ta", 0.6801, 0.0517, 0.6808], ["O", 0.6903, 0.3896, 0.6538], ["O", 0.5765, 0.8526, 0.7798], ["Al", 0.6835, 0.9731, 0.7547], ["O", 0.2986, 0.6206, 0.8053], ["Al", 0.964, 0.9799, 0.8784], ["O", 0.5881, 0.9799, 0.7238], ["Al", 0.3421, 0.8928, 0.8855], ["Al", 0.5545, 0.2522, 0.7176], ["Al", 0.2389, 0.6652, 0.7283], ["Ta", 0.9049, 0.6191, 0.7348], ["Al", 0.5847, 0.2103, 0.9353], ["O", 0.0646, 0.505, 0.9623], ["N", 0.2742, 0.0904, 0.6546], ["O", 0.6906, 0.2017, 0.9057], ["O", 0.0243, 0.8376, 0.8231], ["Ta", 0.1258, 0.9778, 0.9375], ["O", 0.6501, 0.3108, 0.8537], ["O", 0.3484, 0.5982, 0.7465], ["O", 0.0638, 0.3243, 0.8026], ["N", 0.6656, 0.8889, 0.9557], ["Ta", 0.2943, 0.9492, 0.6756], ["O", 0.9833, 0.6167, 0.9191], ["Al", 0.2028, 0.2405, 0.7284], ["O", 0.1272, 0.0773, 0.8563], ["O", 0.847, 0.673, 0.651], ["Ta", 0.466, 0.5148, 0.7301], ["O", 0.9891, 0.4842, 0.6506], ["O", 0.1934, 0.3333, 0.9598], ["O", 0.0217, 0.5571, 0.8298], ["O", 0.0377, 0.335, 0.9112], ["O", 0.6185, 0.5705, 0.8522], ["O", 0.1615, 0.5551, 0.695], ["O", 0.2751, 0.1141, 0.7996], ["O", 0.8256, 0.0456, 0.6987], ["Al", 0.7013, 0.5373, 0.6763], ["O", 0.2304, 0.7937, 0.8583], ["Al", 0.2249, 0.4582, 0.6766], ["O", 0.9817, 0.9678, 0.654], ["Al", 0.3408, 0.3064, 0.9392], ["N", 0.7953, 0.1917, 0.6541], ["O", 0.7791, 0.2923, 0.8062], ["O", 0.3462, 0.7505, 0.9607], ["O", 0.6303, 0.0184, 0.8575], ["O", 0.5926, 0.5715, 0.7592], ["Al", 0.6949, 0.5379, 0.7859], ["Al", 0.8685, 0.2355, 0.8936], ["Al", 0.8042, 0.701, 0.8373], ["O", 0.0719, 0.6224, 0.7407], ["O", 0.4249, 0.3353, 0.8631], ["O", 0.8029, 0.861, 0.8584], ["O", 0.3568, 0.3055, 0.7494], ["O", 0.4021, 0.0767, 0.7105], ["N", 0.7791, 0.4684, 0.7586], ["N", 0.1071, 0.0831, 0.7067], ["Al", 0.8419, 0.0161, 0.9435], ["O", 0.1249, 0.8264, 0.963], ["O", 0.5454, 0.2067, 0.7573], ["Ta", 0.1571, 0.6865, 0.9359], ["O", 0.7682, 0.5232, 0.8219], ["Al", 0.0653, 0.7284, 0.8444], ["Al", 0.8909, 0.6899, 0.9037], ["Al", 0.4049, 0.7283, 0.7764], ["O", 0.3049, 0.1514, 0.9611], ["O", 0.5552, 0.6993, 0.8892], ["O", 0.6351, 0.8596, 0.6557]]}, "definitions": "The barrier for holes is the channel's valence edge less the insulator's, and that for electrons is the insulator's conduction edge less the channel's. By our own rule, the glass's valence edge passes over one filled level for every 20 anions, which in oxides usually puts it 0.2 to 0.7 eV under the highest, and with nitrogen can put it further. Its conduction edge passes over up to as many empty levels that are spread over fewer than ten atoms.", "run_times": ["r²SCAN and HSE06 on the channel's crystal (4 atoms): 11 s on 16 vCPUs (Intel Xeon).", "melt, quench and vibrations of the glass with PET-MAD, 6 runs (118 atoms): 2,438 to 2,693 s each on 4 vCPUs (AMD EPYC).", "r²SCAN relaxation of the glass in the DFT code, 6 runs (118 atoms): 90 to 582 s each on 16 vCPUs (AMD EPYC, Intel Xeon).", "levels of the glass in the DFT code, once with HSE06 and twice with dielectric-dependent PBE0, 6 runs (118 atoms): 166 to 440 s each on 16 vCPUs (AMD EPYC, Intel Xeon).", "melt and quench of the insulator on the channel with PET-MAD, 10 runs (297 atoms): 1,401 to 1,637 s each on 16 vCPUs (AMD EPYC).", "r²SCAN relaxation of the stack in the DFT code, 10 runs (387 atoms): 356 to 1,116 s each on 16 vCPUs (AMD EPYC, Intel Xeon)."]}